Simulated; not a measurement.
{"formula": "La2ScPd3Ge4", "space_group": "P-4m2", "property": "orbital make-up of the electronic states", "method": {"name": "r²SCAN, with Löwdin's projections of the states", "program": "our DFT code", "known_error": "In our tests on 61 crystals, our DFT code and VASP agreed within 0.05 eV on a centre and 1 point on a share nine times in ten, but another choice of orbitals often changes a share by 10 to 60% of itself, and typically moves a centre by 0.1 eV, or by 0.3 for an early metal's d and 0.7 for a metal's p."}, "notes": ["Our DFT code projects the states on free atoms' orbitals, made orthogonal by Löwdin's method, and our own script averages over energy, so counts and shares are approximate.", "A shell's centre is the mean energy of the middle 80% of its filled states, over all its element's atoms, and its marks are the means around their 10% and 90% points. Its count includes its share of the bonds, so a formally empty shell has one too.", "Energies are from the Fermi level, and states are counted down to −12 eV, or −17 for La 5d, Sc 3d, Ge 4s and Ge 4p. A shell may have gaps between its marks, so its centre is a mean and needn't be a level. Weight in a distant band can pull a mark far out, and the centre too.", "Densities of states are of both spins, and are converged to about 5%, except beside narrow peaks and in dips. Those at the Fermi level are averaged over about 0.1 eV, so beside a steep edge they take in its tail.", "The rest of the states lies in shells that aren't named, such as most elements' outer s, or in no orbital, as between the atoms. Most metals' empty p shells aren't projected on, so their neighbours' counts and shares take in part of that weight.", "The d shells of La and Sc are wide enough to take in part of the neighbours' states, so their weight in the filled states and at the Fermi level can be too high.", "The f shell of La is empty in the free atom, so its count is mixed in from other states, and its weight in the filled states and at the Fermi level depends much on the projection."], "values": {"filled_shells": {"La 5d": {"electrons_per_atom": 2.0, "centre_eV": -2.41, "lower_mark_eV": -7.4, "upper_mark_eV": -0.5}, "La 4f": {"electrons_per_atom": 0.2, "centre_eV": -1.58, "lower_mark_eV": -5.0, "upper_mark_eV": -0.2}, "Sc 3d": {"electrons_per_atom": 1.7, "centre_eV": -1.71, "lower_mark_eV": -5.6, "upper_mark_eV": -0.3}, "Pd 4d": {"electrons_per_atom": 9.2, "centre_eV": -3.52, "lower_mark_eV": -5.0, "upper_mark_eV": -1.9}, "Ge 4s": {"electrons_per_atom": 1.4, "centre_eV": -8.51, "lower_mark_eV": -10.3, "upper_mark_eV": -3.3}, "Ge 4p": {"electrons_per_atom": 2.9, "centre_eV": -2.67, "lower_mark_eV": -5.5, "upper_mark_eV": -0.6}}, "states_at_the_fermi_level_per_eV_per_atom": 0.39, "mean_states_per_eV_per_atom_in_ranges_from_the_fermi_level": {"−1.5 to 0 eV": 0.67, "−0.3 to 0 eV": 0.44, "0 to 0.3 eV": 0.42, "0 to 1.5 eV": 0.48}, "shares_at_the_fermi_level_percent": {"Ge 4p": 34, "La 5d": 20, "Pd 4d": 18, "Sc 3d": 14, "Ge 4s": 4, "La 4f": 4, "the rest": 5}, "states_at_the_fermi_level_per_eV_per_atom_of_its_element": {"La 5d": 0.39, "La 4f": 0.074, "Sc 3d": 0.56, "Pd 4d": 0.24, "Ge 4s": 0.04, "Ge 4p": 0.34}}, "structure": {"cell": {"a": 4.308, "c": 11.009}, "sites": [["La", "2g", 0, 0.5, 0.2648], ["Sc", "1a", 0, 0, 0], ["Pd", "1b", 0.5, 0.5, 0], ["Pd", "2g", 0, 0.5, 0.6202], ["Ge", "1c", 0.5, 0.5, 0.5], ["Ge", "1d", 0, 0, 0.5], ["Ge", "2g", 0, 0.5, 0.8497]], "relaxed_in": "r²SCAN", "starting_structure": "a calculated one from the Alexandria database"}, "ground_state": {"method": "r²SCAN", "program": "our DFT code", "energy_above_hull_meV_per_atom": 55, "magnetic_order": "none"}, "notes_on_the_results": {"notes": ["Within 1.5 eV of the Fermi level the density of states, per eV and atom and averaged over about 0.1 eV, is highest (1.04) at −1.30 eV. It stays above half of that from −1.83 to −0.33 eV, which reaches beyond those 1.5 eV. Within 1.5 eV of the Fermi level it is lowest (0.23) at +0.60 eV."]}, "run_times": {"this_property": ["Our DFT code, r²SCAN single point with density of states (10 atoms, 256 k-points, 1,350-point k-mesh for the density of states): 53 s on 16 vCPUs (Intel Xeon)."]}}